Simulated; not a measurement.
{"formula": "PdPt3Ga4", "space_group": "R3", "property": "optical response and colour of a metal", "method": {"name": "r²SCAN", "program": "dft", "known_error": "In our tests on 21 metals, its reflectance near 633 nm missed the measured one by 4 percentage points in the median, but by 19 to 28 in copper, TiN and AuAl₂, and in an earlier test by 38 in VN."}, "notes": ["The spectrum is that of independent particles, without local fields or spin–orbit coupling. The free electrons' damping isn't calculated, but taken as 0.1 eV. The transitions between bands are smeared by 0.1 eV, and their lifetimes, which would smooth peaks and dips, are left out.", "A reflectance is a flat surface's at normal incidence, and the colour is that of its mirror reflection in daylight. They and ε are means over polarisations. The film is free-standing and has that mean ε, and the sunlight is AM1.5G. The sphere is far smaller than the wavelength, and a value for a range is a mean over photon energy. The dip is the lowest clear local minimum from 390 to 750 nm, and its place is only rough.", "The lowest plasmon is taken as the first energy at which ε₁ rises through zero with an ε₂ under 2, or under 5 if that zero is sharp. The strongest peak of energy loss can lie far higher. Over 8 eV ε₁ often grazes zero, so the plasmon can be many eV wide, and another zero could have counted. Its energy hasn't been tested against measurement."], "structure": {"cell": {"a": 6.937, "c": 8.548}, "sites": [["Pd", "3a", 0, 0, 0], ["Pt", "9b", 0.0273, 0.7612, 0.4717], ["Ga", "3a", 0, 0, 0.6969], ["Ga", "9b", 0.1031, 0.3937, 0.9067]], "relaxed_in": "r²SCAN", "starting_structure": "a calculated one from the Open Quantum Materials Database"}, "values": {"unscreened_plasma_energy_of_free_electrons_eV": 3.44, "least_unscreened_plasma_energy_over_polarisations_eV": 3.24, "polarisation_of_plasmon_and_onset": "none, as they are those of the mean ε", "lowest_plasmon_eV": 17.77, "interband_onset_eV": null, "reflectance_percent": {"450 nm": 50, "550 nm": 55, "633 nm": 48, "650 nm": 48}, "permittivity_at_633_nm": {"ε1": 8.9, "ε2": 19}, "dip_in_reflectance": {"wavelength_nm": 630, "reflectance_percent": 48}, "interband_ε2": {"0.5 eV": 17, "0.75 eV": 21, "1 eV": 34, "1.25 eV": 35, "1.5 eV": 26, "2 eV": 20, "3 eV": 18, "5 eV": 7.6}, "colour_CIELAB": {"L*": 78, "a*": -6, "b*": 2, "C*": 6}, "sunlight_absorbed_by_an_opaque_piece_percent": 46, "daylight_through_a_10_nm_film_percent": 18, "width_of_hyperbolic_range_eV": 0.0, "absorption_of_a_small_sphere_in_water_um2_per_um3": {"400 to 700 nm": 12, "700 to 1350 nm": 4.3}, "mean_interband_ε2_from_800_to_2500_nm": 28}, "ground_state": {"method": "r²SCAN", "program": "dft", "energy_above_hull_meV_per_atom": 13, "magnetic_order": "none"}, "notes_on_the_results": {"notes": ["The free electrons' plasma energy is 3.44 eV (3.5 across c and 3.2 along c). The mean ε₁ first rises through zero at 0.56 eV, but with an ε₂ of 23 that is too damped to count as a plasmon. The lowest zero that is sharp, or has little loss, is the plasmon at 17.77 eV.", "Up to 8 eV, the mean ε₂ of the transitions between bands has local peaks of 41 at 1.1 eV and 27 at 2.3 eV. It is already over 1 at 0.3 eV, the lowest energy that is looked at, so no onset is given. A clear window, in which it stays under 1 just above the plasmon, is looked for only where the plasmon lies under 5 eV.", "At 633 nm, depending on the polarisation, it reflects 47% across c and 50% along c, a contrast of 3 points.", "The absorption of a small sphere of it in water has no strong, clear peak between 0.5 and 5 eV, but rises to 53 μm² per μm³ by 5 eV. The sphere's plasmon needs ε₁ near −3.5 and a small ε₂.", "From 2.36 eV to 2.67 eV, ε₁ is negative for one polarisation and positive for another, and that is the widest of several such stretches. But to count as hyperbolic it has to be larger in size than ε₂ in both, and no such range is 0.05 eV wide. Within that stretch it comes nearest at 2.43 eV, where ε is 1.2 + 23i across c and −1.2 + 24i along c."]}, "run_times": {"this_property": ["r²SCAN single point with independent-particle optics (8 atoms, 500 k-points, 121 bands, k·p interpolation between the k-points): 2.4 min on 4 vCPUs (AMD EPYC)."]}}